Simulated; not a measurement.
{"formula": "Hf6IrN", "space_group": "P-1", "property": "Bader charges", "method": {"name": "r²SCAN, with Bader's analysis of the density", "program": "our DFT code", "known_error": "In our tests on over 100 crystals, our DFT code's and VASP's mean charges of an element differed by 0.01 e in the median, and by about 0.3 e at most, in perchlorates, where our DFT code's match a calculation with all the electrons."}, "notes": ["Sites are numbered by element in the order of the structure's list, and are given only where an element's atoms differ by 0.05 e or more.", "A Bader charge is not an oxidation state: in a salt it's usually smaller, and in an alloy it also counts how the atoms share the space.", "Our own script averages the atoms' charges, and gives any maximum of the density on a bond between two like atoms of a non-metal or metalloid to those atoms.", "Electrons between the atoms, as in an electride, count as an atom's unless the density has a maximum there.", "The values leave out spin–orbit coupling."], "structure": {"cell": {"a": 4.997, "b": 5.673, "c": 5.82, "alpha": 97.64, "beta": 113.81, "gamma": 91.26}, "sites": [["Hf", "2i", 0.1051, 0.6319, 0.2434], ["Hf", "2i", 0.2614, 0.1722, 0.5154], ["Hf", "2i", 0.4381, 0.7075, 0.8437], ["Ir", "1a", 0, 0, 0], ["N", "1h", 0.5, 0.5, 0.5]], "relaxed_in": "r²SCAN", "starting_structure": "a calculated one from the Alexandria database"}, "values": {"mean_charges_e": {"Hf": 0.8, "Ir": -2.83, "N": -1.98}, "charges_of_unlike_sites_e": {"Hf1": 0.39, "Hf2": 0.89, "Hf3": 1.11}, "mean_basin_volumes_Å3": {"Hf": 17.9, "Ir": 30.5, "N": 11.4}}, "ground_state": {"method": "r²SCAN", "program": "our DFT code", "energy_above_hull_meV_per_atom": 94, "magnetic_order": "none"}, "run_times": {"this_property": ["Our DFT code, r²SCAN single point with Bader charges (8 atoms, 640 k-points): 55 s on 16 vCPUs (Intel Xeon)."]}}